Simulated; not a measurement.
{"formula": "Sr2P4O12·6H2O", "space_group": "P-1", "property": "relaxed structure and formation energy", "method": {"name": "r²SCAN", "program": "dft", "known_error": "On oxides and halides in our tests, it missed measured formation enthalpies by 0.07 eV per atom and volumes by 1% on average. Its competing phases and elements may have used any of our builds. Put on one zero, their energies agreed within 0.13 meV per atom in nine of ten, but about one magnetic run in fifty ended in another state."}, "notes": ["The hull is built from a list of measured and predicted phases of these elements, in the same method. Most of those were relaxed by a learned potential and then loosely by DFT, which in a few left the potential's cell as it was.", "The formation energy leaves out zero-point energy, which matters with so much hydrogen.", "A label such as H1 counts that element's sites, in the structure's order.", "A real form can lie above another if it is made at high pressure or temperature. DFT can also misrank two forms, as r²SCAN puts rutile above anatase, and hcp Co above bcc.", "The relaxed crystal is itself among the listed phases, one from the Materials Project.", "The gap in r²SCAN is typically 20 to 30% too narrow, by our tests."], "structure": {"cell": {"a": 6.619, "b": 7.335, "c": 8.575, "alpha": 102.09, "beta": 109.91, "gamma": 95.34}, "sites": [["Sr", "2i", 0.096, 0.254, 0.1912], ["H", "2i", 0.2308, 0.5107, 0.7409], ["H", "2i", 0.2518, 0.4664, 0.913], ["H", "2i", 0.3411, 0.3264, 0.5716], ["H", "2i", 0.2824, 0.1441, 0.8973], ["H", "2i", 0.3432, 0.5317, 0.5556], ["H", "2i", 0.4772, 0.2958, 0.0415], ["P", "2i", 0.2593, 0.8037, 0.2608], ["P", "2i", 0.3435, 0.9077, 0.6263], ["O", "2i", 0.1393, 0.8974, 0.1274], ["O", "2i", 0.195, 0.9169, 0.7227], ["O", "2i", 0.2018, 0.8875, 0.4274], ["O", "2i", 0.2426, 0.5713, 0.8577], ["O", "2i", 0.2442, 0.4127, 0.5332], ["O", "2i", 0.2354, 0.5951, 0.2239], ["O", "2i", 0.3177, 0.2591, 0.9897], ["O", "2i", 0.4813, 0.1193, 0.6759], ["O", "2i", 0.4946, 0.7677, 0.6383]], "relaxed_in": "r²SCAN", "before_relaxation": {"source": "a measured one from the Crystallography Open Database", "space_group": "P-1", "cell": {"a": 6.644, "b": 7.365, "c": 8.618, "alpha": 101.62, "beta": 109.98, "gamma": 95.65}, "sites": [["Sr", "2i", 0.0988, 0.252, 0.1912], ["H", "2i", 0.24, 0.5, 0.77], ["H", "2i", 0.25, 0.52, 0.93], ["H", "2i", 0.28, 0.39, 0.62], ["H", "2i", 0.29, 0.15, 0.89], ["H", "2i", 0.33, 0.5, 0.54], ["H", "2i", 0.47, 0.27, 0.03], ["P", "2i", 0.2637, 0.804, 0.2613], ["P", "2i", 0.3421, 0.9056, 0.6247], ["O", "2i", 0.1422, 0.8946, 0.1273], ["O", "2i", 0.1892, 0.9128, 0.7165], ["O", "2i", 0.2048, 0.8855, 0.4265], ["O", "2i", 0.234, 0.5717, 0.8568], ["O", "2i", 0.2368, 0.4064, 0.5279], ["O", "2i", 0.2417, 0.5965, 0.2254], ["O", "2i", 0.3182, 0.2533, 0.9895], ["O", "2i", 0.4784, 0.1175, 0.6758], ["O", "2i", 0.4938, 0.768, 0.6412]]}}, "values": {"formation_energy_eV_per_atom": -1.892, "energy_above_hull_meV_per_atom": 25, "cohesive_energy_eV_per_atom": 4.57, "band_gap_eV": 6.18, "gap_is_direct": false, "least_direct_gap_eV": 6.25, "density_g_per_cm3": 2.64, "volume_Å3_per_atom": 10.46, "magnetic_order": "none", "dimensions_of_bonding": 3, "is_polar": false, "nearest_neighbours_Å": {"H–O": 0.97, "P–O": 1.48, "Sr–O": 2.51}, "neighbours": {"Sr": "8 O at 2.51 to 2.71 Å", "H1, H2, H4, H5 and H6": "1 O at 0.98 Å, facing 1 O at 1.78 to 1.88 Å (O–H···O 165 to 176°)", "H3": "1 O at 0.97 Å, facing 1 O at 2.06 Å (O–H···O 164°)", "P1 and P2": "4 O at 1.48 to 1.62 Å", "O1": "1 P at 1.49 Å and 2 Sr at 2.58 and 2.62 Å", "O2, O6 and O9": "1 P at 1.48 to 1.49 Å and 1 Sr at 2.51 to 2.64 Å", "O3 and O8": "2 P at 1.61 to 1.62 Å (129 to 131° apart)", "O4, O5 and O7": "2 H at 0.97 to 0.98 Å (104 to 108° apart) and 1 Sr at 2.62 to 2.71 Å"}, "lowest_mixture_of_other_formulas": [{"formula": "Sr(H2PO4)2", "space_group": "Pccn", "share_of_atoms": 0.833, "formation_energy_eV_per_atom": -2.086, "structure_is_by_analogy": true}, {"formula": "H2O", "space_group": "Cmc2_1", "share_of_atoms": 0.167, "formation_energy_eV_per_atom": -1.045, "structure_is_from": "the Materials Project"}], "energy_above_that_mixture_meV_per_atom": 21}, "measured": ["The calculation began from the structure of COD 1007150 (Acta Crystallographica C 42, 927, 1986).", "Measured on Sr(H2PO4)2(H2O) (phase not stated): formation enthalpy -819.4 kcal/mol (298 K).", "Measured on Sr(H2PO4)2(H2O) (phase not stated): formation enthalpy -1.974 eV/atom (298 K).", "Measured: volume 10.60 Å³/atom (diffraction)."], "notes_on_the_results": {"notes": ["DFT reaches this structure both by itself and after a learned potential has taken the relaxation's first steps. No distortion of lower symmetry was looked for, except any that an order of spins or orbitals brings, so the crystal may be unstable against one.", "Through its 8 O, Sr shares an edge with 1 Sr, and corners with 5 P. Through its 4 O, P1 shares corners with 3 Sr and 2 P (P–O–P 129 to 131°). Through its 4 O, P2 shares corners with 2 Sr and 2 P (P–O–P 129 to 131°).", "The formation energy is relative to fcc Sr (ferromagnetic in r²SCAN, unlike the real metal; the moments lower that metal by about 8 meV per Sr atom), H₂ molecules, black P (measured enthalpies usually start from red P or else from white P, which lies higher) and O₂ molecules.", "The crystal lies 25 meV per atom above another structure of this formula, one built by analogy with a form of CaH₆P₂O₉, in space group P-1 too but with its atoms arranged differently. That structure has a formation energy of −1.917 eV per atom and 11.2 Å³ per atom, and is listed with 36 atoms in its primitive cell. On its own mesh of k-points, that structure's gap is 6.1 eV in r²SCAN.", "No moments survive from a start with parallel spins.", "The band gap is indirect, from the zone-boundary point k = (0.5, −0.5, 0) to Γ. The least direct gap lies at Γ. Here k is in the reciprocal axes of the conventional cell."]}, "run_times": {"relaxation_and_ground_state": ["The learned potential PET-MAD, first guess at the structure, which DFT may not use (36 atoms): 25 s on 4 vCPUs (AMD EPYC).", "r²SCAN single point, 3 runs (36 atoms): from 12 s (36 k-points, spin-polarised) to 22 s (112 k-points) on 16 vCPUs (AMD EPYC), summing to 48 s.", "r²SCAN relaxation, 2 runs (36 atoms): 17 s (18 k-points, 13 steps) and 19 s (36 k-points, 9 steps) on 16 vCPUs (AMD EPYC).", "r²SCAN single point with band energies, 3 runs (36 atoms, 36 k-points): from 8 s (bands at 15 k-points) to 16 s (bands at 105 k-points) on 16 vCPUs (AMD EPYC), summing to 37 s.", "Together these used 34 vCPU-minutes."]}}